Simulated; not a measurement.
{"formula": "YScO3", "space_group": "Pnma", "property": "barrier to an ion's migration", "of": {"ion": "O", "charge": -2, "mechanism": "vacancy", "path": "the easiest"}, "method": {"name": "HSE06 in a supercell, on paths from nudged elastic bands in the learned potential PET-MAD", "program": "The DFT code, with UPET 0.3.1 and ASE 3.30 for the paths", "known_error": "In our tests on 21 barriers of charged defects in insulators, nearly all of them vacancies, HSE06 missed the measured one by 0.16 eV on average and was too low in 17, where r²SCAN missed by 0.13 eV."}, "notes": ["The barrier is the least energy, above the lowest form of one isolated vacancy, at which the hops that were found join into an endless path. The energy to make the vacancy, its binding to other defects, and zero-point motion are left out.", "The supercell has 80 atoms and repeats every 10.8 Å, with the crystal's lattice held. The vacancy is made by removing O²⁻, against a uniform background charge, so no polaron goes with it. The lattice is r²SCAN's, and HSE06's own could give another barrier. The potential has no notion of charge, so its own energies may be those of another charge.", "The potential's own values come from structures that the learned potential PET-MAD relaxed and DFT didn't. The potential was trained on r²SCAN, and has no notion of charge.", "HSE06 samples the supercell's whole zone with one special k-point.", "Within one search, any second potential only recalculates the energies, with no atom moved, and its figures aren't given here.", "An element's sites are numbered in the order in which the structure lists them.", "Fixed settings of the search for hops, unless a run says otherwise: BFGS relaxes the defect's forms to 0.015 eV/Å or for 150 steps, whichever comes first. A band starts with 5 to 9 images between its ends, and has springs of 1 eV/Å² and the improved tangent. FIRE moves it to 0.3 eV/Å or for 25 steps, and then, with its top image climbing and looser limits for the others, to 0.04 eV/Å or for 80 steps. A band that passes a resting place is split there. A top image that hasn't settled is then moved on its own, by BFGS. A hop is given up if its ends relax to other places, if over 0.12 eV/Å is left on its top image, or if an atom jumps over 2.2 Å between images. In a larger cell BFGS relaxes each form and saddle to 0.01 eV/Å or for 110 steps, with a saddle kept from moving along its band. Any band still running 120 minutes into the search is stopped, and so is any relaxation at 180 minutes.", "Fixed settings of DFT's correction of a hop: it takes up to 10 quasi-Newton steps, which start from the potential's force constants and move no atom over 0.2 Å. They end once the next is predicted to change the energy by under 0.02 eV, or 0.06 after the last that is allowed, and that change is added. A saddle whose first forces reach 0.15 eV/Å (rms) is also tested by a step off it, if any step is left. HSE06 takes its own such steps after the semilocal functional's, from that one's geometry and force constants wherever it has settled the cell.", "The remaining notes are on the crystal's structure and ground state.", "The gap in r²SCAN is typically 20 to 30% too narrow, by our tests."], "caution": "Some of these results are doubtful; see the notes after them.", "structure": {"cell": {"a": 5.712, "b": 7.911, "c": 5.421}, "sites": [["Y", "4c", 0.0631, 0.25, 0.4803], ["Sc", "4a", 0, 0, 0], ["O", "4c", 0.4433, 0.25, 0.6292], ["O", "8d", 0.1939, 0.5677, 0.691]], "relaxed_in": "r²SCAN", "starting_structure": "a calculated one from the Materials Project"}, "values": {"barrier_eV": 0.53, "path_crosses_the_crystal": "in the bc plane", "hops_calculated_in_DFT": [{"between": "O2 and O1", "length_Å": 2.89, "saddle_above_the_lowest_form_eV": 0.5}, {"between": "O2 and O2", "length_Å": 2.98, "saddle_above_the_lowest_form_eV": 0.53}, {"between": "O2 and O2", "length_Å": 2.93, "direction": "in the ac plane", "saddle_above_the_lowest_form_eV": 0.55}, {"between": "O2 and O1", "length_Å": 2.91, "saddle_above_the_lowest_form_eV": 0.56}], "energy_above_the_lowest_form_eV": {"O2": 0.0, "O1": 0.11}, "neighbours_of_the_moving_ion": {"at_the_limiting_saddle": "1 Sc at 2.00 Å and 2 Y at 2.23 Å", "nearest_other_atom_there": "O at 2.62 Å", "nearest_Sc_there_had_they_not_moved": "1.84 Å", "nearest_Sc_when_it_is_on_its_lattice_site": "2 at 2.09 Å"}, "by_the_learned_potential_alone": {"barrier_without_size_correction_eV": null, "energies_along_the_limiting_hop_without_size_correction_eV": [0.17, 0.19, 0.07, 0.02, 0.0, 0.29, 0.65, 0.58, 0.33, 0.01], "limiting_hop_bows_by_Å": 0.4}}, "ground_state": {"method": "r²SCAN", "program": "dft", "energy_above_hull_meV_per_atom": 15, "magnetic_order": "none"}, "notes_on_the_results": {"notes": ["As the potential relaxes it in this supercell, without DFT, the vacancy is lowest at O2. It is 0.08 eV higher at O1.", "The barrier isn't corrected for the strain between the defect and its periodic copies, which is often worth 0.1 eV. The potential's correction, from a cell of 320 atoms (15.8 Å), wasn't applied, since the potential is too far from HSE06 here. By a sum over point charges, the charge's interaction with its copies makes the barrier too high by about 0.5 eV divided by the static permittivity, which wasn't calculated.", "In the potential, and before any correction for the cell's size, the limiting hop has a resting place on the way, 0.65 eV below the saddle.", "For comparison, r²SCAN by the DFT code puts the limiting saddle 0.57 eV above the same form of the vacancy, in the same supercell, where HSE06 has 0.53. The semilocal functional's forces were already small for the saddle, which it left as the potential had relaxed it.", "On the vacancy as r²SCAN had relaxed it, HSE06 found forces of 0.05 eV/Å (rms), so small that the gain from relaxing was only estimated. On the saddle as the potential had relaxed it, HSE06 found forces of 0.09 eV/Å (rms), and took 1 step, which moved atoms by up to 0.04 Å.", "HSE06's barrier was sought only for the easiest path. In the semilocal functional, the easiest path takes 0.57 eV, and joining hops into one network in all three directions takes 0.61 eV with a size correction, by a calculation that rests partly on structures which only the potential relaxed.", "The potential's own barrier has no value, since the search failed to reach the saddle of a hop that may decide the barrier. Taken as they stand, its energies give 0.65 eV in this supercell.", "The search follows a limited number of forms and hops, and can miss a lower path. Of 13 candidate hops, 8 were followed to a saddle."]}, "run_times": {"this_property": ["HSE06 single point, 9 runs: from 14 s (20 atoms, 18 k-points) to 53 s (79 atoms, 1 k-point, charged cell) on 16 vCPUs (AMD EPYC), summing to 6.2 min.", "r²SCAN single point, 12 runs: from 10 s (20 atoms, 18 k-points) to 27 s (79 atoms, 1 k-point, charged cell) on 4 vCPUs, summing to 4.5 min.", "The learned potential PET-MAD, relaxations and nudged elastic bands for a vacancy's hops (79 atoms, at least 8 paths, minima and saddles relaxed again with 319 atoms): 17 min on 16 vCPUs (Intel Xeon).", "The learned potential PET-MAD, finite-difference Hessian to precondition DFT's steps, 6 runs (79 atoms): 72 s to 1.8 min each on 4 vCPUs (AMD EPYC), summing to 9.4 min.", "Together these used 7.1 vCPU-hours."]}}